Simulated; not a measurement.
{"title": "Diffusion of Ir through W, by vacancies", "series": ["Guests in W, on the host's site", "Ir in elemental metals, on the host's site"], "method": "Plane-wave PAW DFT in our DFT code, in a neutral periodic cell of the ideal crystal, of fixed size, at 0 K, with no zero-point energy or spin–orbit coupling. The learned potential PET-OMat-S 1.0 proposed starting structures, and gives none of the values. r²SCAN relaxed them with quicker settings: a 2×2×2 k-mesh, a smearing of 0.2 eV, coarser grids, larger cores for a host's late metals, and plane waves that fade out around 390 eV. r²SCAN's energies are single points at those structures, on a 5×5×5 mesh (interpolated from a coarser one) with that cutoff at 570 eV and a search for lower electronic and magnetic states, and are extrapolated from a smearing of 0.1 eV to none. PBEsol, RPBE and optB86b-vdW gave single points on the coarse mesh, with spin only where r²SCAN has moments and with those structures stretched to each one's own lattice, and take r²SCAN's correction for the mesh.", "search": "The potential found 3 forms and tried 17 paths between them. r²SCAN then made 4 relaxations, screened the saddles that could matter by single points, and made 3 climbing-image elastic bands, from bent starts. No saddle's vibrations were calculated. The search allows one vacancy, within 5.0 Å of the guest, and at most one host atom on a wrong site, so it leaves out clusters of vacancies. This is diffusion through the perfect lattice, while in a real film grain boundaries are often much faster.", "definitions": "The migration barrier is the highest saddle of the lowest path found on which the guest can travel without end, over the defect's lowest form. The pair has to travel as a whole, so the vacancy must also get round the guest, or leave it and come back. A binding energy is positive where the two attract. The activation energies are the highest saddle over the lone guest on its site, with and without the cost of making the vacancy, and hold at low temperature while few guests are paired. But where a vacancy costs less than the binding energy, most guests on these sites are paired in equilibrium, so the one with equilibrium vacancies counts from the pair, and equals the migration barrier. Clusters aren't allowed for. A guest that prefers another sort of site has to pay that difference too. A removed host atom joins the host. A relaxation volume is by how much the defect would swell a free crystal, and directions are on the conventional cell's three axes.", "known_errors": "Against measurements, the main method's activation energies were 7% off on average (0.23 eV, and at worst 32% too low, for Pt in Pt) for self-diffusion in 9 metals, and 6% off on average (0.22 eV, and at worst 17% too high, for Al in Zr) for 14 solutes in Ni, W, Ti and Zr. Differences between guests in one host were off by 0.28 eV, which is 74% of their mean size, and 10 of the 11 over 0.3 eV had the right sign. That misses our mark for the differences. The barrier wasn't checked apart from the other terms. In tests, a final mesh 1.6 times as dense moved 9 barriers by 0.01 eV on average (0.4% of their size, and 0.03 eV at most), and 21 vacancies' formation energies by 0.03 eV on average (1.4% of their size, and 0.13 eV at most). Cells of twice the size moved 14 barriers by 0.09 eV on average (3.0% of their size, and 0.39 eV at most), and 12 vacancies' formation energies by 0.07 eV on average (2.3% of their size, and 0.29 eV at most). VASP in our DFT code's place moved 7 barriers by 0.01 eV on average (0.3% of their size, and 0.02 eV at most), and 4 vacancies' formation energies by 0.01 eV on average (0.3% of their size, and 0.02 eV at most). The search can miss a lower path or form. Of 53 routes that a test searched again, twice as hard and with other potentials, 4 ended with a saddle or a resting form over 0.1 eV lower, and 2 with one that much higher, by up to 23% of the barrier. Binding energies are less sure in proportion. The denser mesh moved 7 of them by 0.03 eV on average (9% of their size, and 0.06 eV at most), and the larger cells moved 10 by 0.04 eV (10%, and 0.14 eV at most).", "host": {"name": "W", "structure": "body-centred cubic", "space_group": "Im-3m (229)", "r²SCAN lattice constants, Å": [3.169, 3.169, 3.169], "r²SCAN bulk modulus, GPa": 319, "supercell": "108 sites, at least 13.44 Å from their images"}, "values": {"migration barrier, eV": {"r²SCAN": 1.82, "PBEsol": 1.67, "RPBE": 1.61, "optB86b-vdW": 1.64}, "vacancy's formation energy, eV": {"r²SCAN": 3.61, "PBEsol": 3.42, "RPBE": 3.24, "optB86b-vdW": 3.28}, "activation energy with equilibrium vacancies, eV": {"r²SCAN": 4.67, "PBEsol": 4.36, "RPBE": 4.15, "optB86b-vdW": 4.22}, "binding energy of the lowest pair, eV": {"r²SCAN": 0.76, "PBEsol": 0.72, "RPBE": 0.7, "optB86b-vdW": 0.7}, "activation energy at a fixed concentration of vacancies, eV": {"r²SCAN": 1.06, "PBEsol": 0.95, "RPBE": 0.91, "optB86b-vdW": 0.95}, "r²SCAN binding energy of a pair 4.48 Å apart, partly with the quicker settings, eV": 0.1, "the path's highest hop that moves the guest": {"in which": "the guest moves 2.72 Å", "its top over the lowest pair, eV": {"r²SCAN": 1.36, "PBEsol": 1.16, "RPBE": 1.13, "optB86b-vdW": 1.09}}, "directions": "That barrier is for travel in all three dimensions.", "agreement": "r²SCAN, PBEsol, RPBE and optB86b-vdW put the migration barrier from 1.61 to 1.82 eV, a spread of 12% of r²SCAN's value."}, "rates": {"about": "Each is log₁₀ of a rate in s⁻¹, as ν exp(−E/kT) with that functional's energy. ν is 2.6 THz, the frequency in a sine-shaped well of the limiting hop's r²SCAN height, length and mass. That leaves out the entropy and the number of equivalent hops, which can add two or more decades, and an error of 0.1 eV is 0.75 decades at 400 °C.", "one pair's passages over the highest saddle": {"100 °C": {"r²SCAN": -12.2, "PBEsol": -10.1, "RPBE": -9.3, "optB86b-vdW": -9.8}, "400 °C": {"r²SCAN": -1.3, "PBEsol": -0.1, "RPBE": 0.4, "optB86b-vdW": 0.1}, "800 °C": {"r²SCAN": 3.8, "PBEsol": 4.6, "RPBE": 4.9, "optB86b-vdW": 4.7}}, "one guest atom's, with equilibrium vacancies": {"100 °C": {"r²SCAN": -50.7, "PBEsol": -46.5, "RPBE": -43.6, "optB86b-vdW": -44.6}, "400 °C": {"r²SCAN": -22.6, "PBEsol": -20.3, "RPBE": -18.7, "optB86b-vdW": -19.2}, "800 °C": {"r²SCAN": -9.5, "PBEsol": -8.1, "RPBE": -7.1, "optB86b-vdW": -7.4}}}, "the lowest form, in r²SCAN": {"form": "The guest is on a site of W, 0.02 Å from its centre. Empty site: W (2.7 Å from the guest).", "guest's nearest atoms' distances, Å": {"W": [2.74, 2.74, 2.75, 2.75, 2.76, 2.76, 2.76, 3.1, 3.11, 3.12, 3.15, 3.15, 3.16]}, "guest's Bader charge, e": -1.27, "guest's Bader volume, Å³": 20.2, "guest's moment, μB": 0.0, "relaxation volume, Å³": -7.1, "atoms around the guest (x y z from it, Å)": "W -1.58 -1.59 1.57; W -1.58 1.57 -1.59; W 1.59 1.58 1.58; W 1.58 -1.59 -1.59; W -1.59 1.59 1.59; W 1.60 -1.60 1.59; W 1.60 1.59 -1.60; W -3.10 -0.02 -0.02; W -0.01 -3.11 -0.01; W -0.01 -0.01 -3.12; W 0.02 0.01 3.15; W 0.02 3.15 0.01; W 3.16 0.01 0.00"}, "the highest saddle, in r²SCAN": {"on a hop in which": "an atom of W moves 2.67 Å", "that atom's nearest atoms' distances, Å": {"W": [2.64, 2.64, 2.69, 2.69, 2.73, 3.26, 3.36, 3.37, 3.41, 3.42], "Ir": [2.65]}, "guest's nearest atoms' distances, Å": {"W": [2.65, 2.7, 2.72, 2.72, 2.74, 2.79, 2.83, 2.84, 3.06, 3.07, 3.08, 3.17, 3.17]}, "guest's Bader charge, e": -1.37, "guest's Bader volume, Å³": 19.2, "guest's moment, μB": 0.0, "relaxation volume, Å³": -6.5, "atoms around the guest (x y z from it, Å)": "W -0.68 -2.47 -0.68; W -1.58 1.51 -1.58; W 1.62 1.51 -1.57; W -1.58 1.51 1.62; W 1.62 1.51 1.62; W 1.56 -1.70 1.57; W 1.66 -1.66 -1.58; W -1.58 -1.66 1.68; W -3.06 -0.12 0.00; W 0.00 -0.11 -3.07; W 0.03 3.08 0.03; W 3.17 -0.08 0.04; W 0.03 -0.08 3.17"}, "path": {"about": "Energies here are r²SCAN's with the quicker settings, over form A, which is the lowest with the final ones. These hops can be repeated without end, and each round advances the guest by 1.58 Å along [0 0 1] on average.", "forms": {"A": {"energy, eV": 0.0, "form": "The guest is on a site of W, 0.02 Å from its centre. Empty site: W (2.7 Å from the guest)."}, "B": {"energy, eV": 0.44, "form": "The guest is on a site of W, 0.05 Å from its centre. Empty site: W (3.1 Å from the guest)."}}, "hops": [{"from": "A", "to": "B", "in which": "an atom of W moves 2.67 Å", "top, eV": 1.78}, {"from": "B", "to": "A", "in which": "an atom of W moves 2.67 Å", "top, eV": 1.78}, {"from": "A", "to": "A", "in which": "the guest moves 2.72 Å", "top, eV": 1.3}]}, "run_times": ["r²SCAN relaxation of the perfect supercell, in our DFT code (108 atoms): 88 s on 16 vCPUs (AMD EPYC).", "r²SCAN single points at the full cutoff, on the fine mesh with a search for lower electronic states, and on the coarse mesh, in our DFT code, 6 runs (107 to 108 atoms): 48 to 66 s each on one H100.", "single points in PBEsol, RPBE, optB86b-vdW, in our DFT code, 4 runs (107 to 108 atoms): 12 to 22 s each on one H100.", "relaxations of a reference crystal or molecule in each functional, in our DFT code, 4 runs (1 atoms): 8 to 13 s each on 8 vCPUs (AMD EPYC).", "a search for forms and paths with the learned potential PET-OMat-S 1.0, which only proposes structures (107 atoms): 179 s on 8 vCPUs (AMD EPYC).", "a stretch of the search for the lowest path, which is many r²SCAN relaxations and elastic bands, in our DFT code (107 atoms): 81 s on one H100.", "a search for single sites' forms with the learned potential PET-OMat-S 1.0, which only proposes structures, 2 runs (107 to 108 atoms): 65 to 94 s each on 4 vCPUs (AMD EPYC).", "r²SCAN relaxations of one site, in our DFT code, 2 runs (107 to 108 atoms): 191 to 335 s each on 8 vCPUs (AMD EPYC, AMD EPYC 9755)."]}